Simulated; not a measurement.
{"formula": "Ba2TiNbO6", "space_group": "Fm-3m", "property": "optical response and colour of a metal", "method": {"name": "r²SCAN+U (U = 1.4 eV on Ti)", "program": "dft", "known_error": "In our tests on 21 metals, its reflectance near 633 nm missed the measured one by 4 percentage points in the median, but by 19 to 28 in copper, TiN and AuAl₂, and in an earlier test by 38 in VN."}, "notes": ["The spectrum is that of independent particles, without local fields or spin–orbit coupling. The free electrons' damping isn't calculated, but taken as 0.1 eV. The transitions between bands are smeared by 0.1 eV, and their lifetimes, which would smooth peaks and dips, are left out.", "A reflectance is a flat surface's at normal incidence, and the colour is that of its mirror reflection in daylight. They and ε are means over polarisations. The film is free-standing and has that mean ε, and the sunlight is AM1.5G. The sphere is far smaller than the wavelength, and a value for a range is a mean over photon energy. The dip is the lowest clear local minimum from 390 to 750 nm, and its place is only rough.", "These are the figures of the magnetic order that is given, and can change much with that order. The plasma energy and colour can be far off if the moments are false.", "The lowest plasmon is taken as the first energy at which ε₁ rises through zero with an ε₂ under 2, or under 5 if that zero is sharp. The strongest peak of energy loss can lie far higher.", "The remaining notes are on the crystal's structure and ground state.", "r²SCAN+U can choose the wrong magnetic order, or give one to a crystal that really has none."], "caution": "The crystal's structure or ground state is in some doubt; see the notes after the results.", "values": {"unscreened_plasma_energy_of_free_electrons_eV": 3.29, "lowest_plasmon_eV": 1.49, "interband_onset_eV": null, "width_of_clear_window_above_plasmon_eV": 2.55, "reflectance_percent": {"450 nm": 12, "550 nm": 8, "633 nm": 4, "650 nm": 3}, "permittivity_at_633_nm": {"ε1": 2.2, "ε2": 0.2}, "dip_in_reflectance": {"wavelength_nm": 750, "reflectance_percent": 1}, "interband_ε2": {"0.5 eV": 0.65, "0.75 eV": 0.18, "1 eV": 0.07, "1.25 eV": 0.03, "1.5 eV": 0.04, "2 eV": 0.05, "3 eV": 0.11, "5 eV": 5.4}, "colour_CIELAB": {"L*": 33, "a*": -4, "b*": -14, "C*": 14}, "sunlight_absorbed_by_an_opaque_piece_percent": 65, "daylight_through_a_10_nm_film_percent": 97, "absorption_of_a_small_sphere_in_water_um2_per_um3": {"400 to 700 nm": 0.9, "700 to 1350 nm": 28}, "mean_interband_ε2_from_800_to_2500_nm": 0.13}, "structure": {"cell": {"a": 8.102}, "sites": [["Ba", "8c", 0.25, 0.25, 0.25], ["Ti", "4a", 0, 0, 0], ["Nb", "4b", 0.5, 0.5, 0.5], ["O", "24e", 0.2493, 0, 0]], "relaxed_in": "r²SCAN+U (U = 1.4 eV on Ti)", "starting_structure": "a calculated one from the Alexandria database"}, "ground_state": {"method": "r²SCAN+U", "program": "dft", "energy_above_hull_meV_per_atom": 0, "magnetic_order": "ferromagnetic"}, "notes_on_the_results": {"notes": ["With the transitions between bands, the lowest plasmon lies at 1.49 eV, where the mean ε₁ rises through zero and ε₂, with the free electrons' part, is 0.36.", "Up to 8 eV, the mean ε₂ of the transitions between bands has local peaks of 0.34 at 3.2 eV and 6.4 at 5.2 eV. It is already over 1 at 0.3 eV, the lowest energy that is looked at, so no onset is given. But it falls under 1 higher up. Counting only energies below 5 eV, it stays there longest from 0.44 eV, and that stretch ends at 4.03 eV. It stays under 1 from the plasmon up to 4.03 eV, which is a clear window of 2.55 eV.", "Between 0.5 and 5 eV, a small sphere of it in water absorbs with its most prominent peak at 1.16 eV, where its cross-section for each volume is 167 μm² per μm³ and ε is −3.4 + 0.73i. The sphere's plasmon needs ε₁ near −3.5 and a small ε₂.", "The remaining notes are on the crystal's structure and ground state.", "Relaxing the crystal in its magnetic order failed or led to another order, so its structure is not its own minimum.", "The crystal comes out as a metal with its U, which suits insulators: a U favours moments, and an order of charges or orbitals that would open a gap can be missed."]}, "run_times": {"this_property": ["r²SCAN+U single point with independent-particle optics (10 atoms, 9×9×9 k-mesh, 106 bands, k·p interpolation between the k-points, spin-polarised): 75 s on 4 vCPUs (AMD EPYC)."]}}